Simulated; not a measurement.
{"formula": "SiO2", "space_group": "C2/m", "property": "relaxed structure and formation energy", "method": {"name": "r²SCAN", "program": "dft", "known_error": "On oxides and halides in our tests, it missed measured formation enthalpies by 0.07 eV per atom and volumes by 1% on average. Its competing phases and elements may have used any of our builds. Put on one zero, their energies agreed within 0.13 meV per atom in nine of ten, but about one magnetic run in fifty ended in another state."}, "notes": ["A learned potential took the relaxation's first steps, and DFT finished it. No distortion of lower symmetry was looked for, except any that an order of spins or orbitals brings, so the crystal may be unstable against one.", "The hull is built from a list of measured and predicted phases of these elements, in the same method. Most of those were relaxed by a learned potential and then loosely by DFT, which in a few left the potential's cell as it was.", "A label such as Si1 counts that element's sites, in the structure's order.", "The formation energy is relative to diamond Si and O₂ molecules.", "The gap in r²SCAN is typically 20 to 30% too narrow, by our tests."], "values": {"formation_energy_eV_per_atom": -3.003, "energy_above_hull_meV_per_atom": 19, "cohesive_energy_eV_per_atom": 6.45, "band_gap_eV": 6.21, "gap_is_direct": true, "least_direct_gap_eV": 6.21, "density_g_per_cm3": 1.81, "volume_Å3_per_atom": 18.38, "magnetic_order": "none", "dimensions_of_bonding": 3, "is_polar": false, "nearest_neighbours_Å": {"Si–O": 1.6}, "neighbours": {"Si1, Si2, Si3, Si4, Si5, Si6 and Si7": "4 O at 1.60 to 1.62 Å [SiO₄ tetrahedron]", "O1, O2, O4, O5, O6, O10 and O11": "2 Si at 1.60 to 1.61 Å (156 to 180° apart)", "O3, O7, O8 and O9": "2 Si at 1.60 to 1.62 Å (135 to 152° apart)"}, "shortest_distances_of_other_pairs_Å": {"Si–Si": 2.98}, "lowest_mixture_of_other_formulas": [{"formula": "Si6O13", "space_group": "C2/m", "share_of_atoms": 0.745, "formation_energy_eV_per_atom": -2.693, "structure_is_from": "the Materials Project"}, {"formula": "Si5O8", "space_group": "P1", "share_of_atoms": 0.255, "formation_energy_eV_per_atom": -2.453, "structure_is_from": "the Materials Project"}], "energy_above_that_mixture_meV_per_atom": -371}, "measured": ["Measured on SiO2 (quartz, P3121): band gap 9.0 eV (approximate).", "Measured on SiO2 (phase not stated): band gap 9.0 eV (300 K).", "Measured on SiO2 (phase not stated): band gap 9.0 eV (indirect).", "Measured on SiO2 (quartz, P3121): cohesive energy 1851 kJ/mol (0 K).", "Measured on SiO2 (α-quartz, P3121): cohesive energy 6.3861 eV per atom (0 K).", "Measured on SiO2 (amorphous): cohesive energy 1851.5 kJ/mol (298 K, enthalpy of atomisation from thermochemical data).", "Measured on SiO2 (amorphous, fused quartz): density 2200 kg/m³ (298 K).", "Measured on SiO2 (amorphous, quartz glass): density 2210 kg/m³ (293 K).", "Measured on SiO2 (crII): formation enthalpy -910.7 kJ/mol (298.15 K, crystalline, low-temperature phase).", "Measured on SiO2 (alpha quartz, P3121): formation enthalpy -910.94 kJ/mol, or -3.1471 eV/atom.", "Measured on SiO2 (P3221): formation enthalpy -910.6 kJ/mol, or -3.146 eV/atom (298.15 K, CODATA key value).", "Measured on SiO2 (P42/mnm): optical gap 8.75 eV (single crystal, 290 K, optical absorption threshold).", "Measured on SiO2 (P3221): volume 12.57 Å³/atom (diffraction).", "Measured on SiO2 (P3221): volume 12.55 Å³/atom (diffraction)."], "structure": {"cell": {"a": 25.584, "b": 5.234, "c": 12.194, "beta": 108.96}, "sites": [["Si", "4i", 0.0638, 0, 0.4121], ["Si", "4i", 0.0684, 0, 0.6682], ["Si", "4i", 0.2827, 0, 0.7199], ["Si", "4i", 0.2826, 0, 0.9821], ["Si", "4i", 0.2877, 0, 0.3604], ["Si", "4i", 0.3698, 0, 0.2143], ["Si", "4i", 0.376, 0, 0.6169], ["O", "4e", 0.25, 0.25, 0], ["O", "4i", 0.0024, 0, 0.6327], ["O", "4i", 0.0866, 0, 0.5526], ["O", "4i", 0.2872, 0, 0.8541], ["O", "4i", 0.3187, 0, 0.2646], ["O", "4i", 0.3322, 0, 0.488], ["O", "4i", 0.3444, 0, 0.0747], ["O", "4i", 0.3442, 0, 0.7113], ["O", "8j", 0.0855, 0.2504, 0.3641], ["O", "8j", 0.0926, 0.2503, 0.7436], ["O", "8j", 0.2497, 0.2503, 0.3446]], "relaxed_in": "r²SCAN", "before_relaxation": {"source": "a calculated one from the Materials Project", "space_group": "C2/m", "cell": {"a": 25.579, "b": 5.236, "c": 12.16, "beta": 108.98}, "sites": [["Si", "4i", 0.0633, 0, 0.4105], ["Si", "4i", 0.0688, 0, 0.6681], ["Si", "4i", 0.2824, 0, 0.7185], ["Si", "4i", 0.2824, 0, 0.9814], ["Si", "4i", 0.2879, 0, 0.3611], ["Si", "4i", 0.3693, 0, 0.2137], ["Si", "4i", 0.3766, 0, 0.6179], ["O", "4e", 0.25, 0.25, 0], ["O", "4i", 0.0029, 0, 0.6337], ["O", "4i", 0.0863, 0, 0.5515], ["O", "4i", 0.2862, 0, 0.8526], ["O", "4i", 0.3179, 0, 0.2632], ["O", "4i", 0.3334, 0, 0.4879], ["O", "4i", 0.3443, 0, 0.0737], ["O", "4i", 0.3441, 0, 0.7111], ["O", "8j", 0.0849, 0.2504, 0.3624], ["O", "8j", 0.0932, 0.2503, 0.7434], ["O", "8j", 0.2499, 0.2503, 0.3466]]}}, "notes_on_the_results": {"notes": ["Through its 4 O, each Si shares corners with 4 Si (Si–O–Si 135 to 180°).", "The crystal lies 19 meV per atom above another structure of this formula, a measured one (COD 9005017) in space group P3_221. That structure has a formation energy of −3.021 eV per atom and 12.6 Å³ per atom, and is listed with 9 atoms in its primitive cell. On its own mesh of k-points, that structure's gap is 6.6 eV in r²SCAN.", "No moments survive from a start with parallel spins.", "The band gap is direct, at Γ."]}, "run_times": {"relaxation_and_ground_state": ["The learned potential PET-MAD, first guess at the structure, which DFT may not use (42 atoms): 20 s on 4 vCPUs (AMD EPYC).", "r²SCAN single point, 2 runs (42 atoms): 13 s (15 k-points, spin-polarised) and 17 s (60 k-points) on 16 vCPUs (AMD EPYC).", "r²SCAN relaxation (42 atoms, 15 k-points, 5 steps): 12 s on 16 vCPUs (AMD EPYC).", "r²SCAN single point with band energies, 2 runs (42 atoms, 15 k-points): 15 s (bands at 20 k-points) and 27 s (bands at 44 k-points) on 16 vCPUs (AMD EPYC).", "Together these used 24 vCPU-minutes."]}}